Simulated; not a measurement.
{"formula": "Hg2CdSe3", "space_group": "Cc", "property": "plasma frequency and Fermi velocity", "method": {"name": "r²SCAN+rVV10", "program": "The DFT code and BoltzTraP2 26.3.1", "known_error": "In our tests on 28 metals, its plasma frequencies missed the measured ones by 13% in the median and were mostly too high, most of all in the magnets Fe and FeSn, at 1.7 and 2.6 times the measured."}, "caution": "Some of these results are doubtful; see the notes after them.", "values": {"plasma_frequency_eV": null, "rms_fermi_velocity_1e5_m_per_s": null, "resistivity_times_mean_free_path_1e-16_ohm_m2": null}, "structure": {"cell": {"a": 7.507, "b": 13.003, "c": 7.514, "beta": 109.53}, "sites": [["Hg", "4a", 0.001, 0.0832, 0.0008], ["Hg", "4a", 0, 0.2505, 0.5], ["Cd", "4a", 0.5001, 0.0833, 0.4993], ["Se", "4a", 0.3737, 0.4163, 0.1246], ["Se", "4a", 0.377, 0.082, 0.1266], ["Se", "4a", 0.3762, 0.249, 0.6243]], "relaxed_in": "r²SCAN+rVV10", "starting_structure": "a calculated one from the Alexandria database"}, "ground_state": {"method": "r²SCAN+rVV10", "program": "dft", "energy_above_hull_meV_per_atom": 20, "magnetic_order": "none"}, "notes_on_the_results": {"notes": ["BoltzTraP2 interpolated the bands from 11263 irreducible k-points. The sums over the Fermi surface are at 300 K, without spin–orbit coupling. The plasma frequency is Drude's, unscreened. All electrons are taken to have one mean free path λ, which isn't calculated. Correlations that make electrons heavier are left out. The figures below failed a check, so they are only a guide, and aren't given as values.", "The plasma frequency is 0.17 eV at 12° from the normal to the ab plane, 0.17 at 12° from a and 0.17 along b, with a root mean square of 0.17. The root-mean-square velocity is 4.79 × 10⁵ m/s.", "The resistivity times λ is 11000 × 10⁻¹⁶ Ω m² at 16° from the normal to the ab plane, 11000 at 16° from a and 11000 along b, with a harmonic mean of 11000. A product of over 999 isn't given as a value, since it is only rough, and the k-mesh's noise can make it far too low.", "With under 0.02 states per eV and atom at the Fermi level the sums are unsure, since the k-meshes may miss or misjudge such small pockets of carriers. The valence and conduction bands overlap by next to nothing, if at all, so the number of carriers depends strongly on the temperature.", "These figures aren't quite converged: between the two densest k-meshes that were used, the plasma frequency differs by 4%.", "A plasma frequency under 0.2 eV may be mostly the k-mesh's noise.", "The remaining notes are on the crystal's structure and ground state.", "The ground state's bands, in r²SCAN+rVV10, touch or overlap only slightly, and that functional can close a real gap."]}, "run_times": {"this_property": ["r²SCAN+rVV10 single point with band energies, 18 runs (12 atoms, 135 k-points): from 27 s (bands at 183 k-points) to 7.8 min (bands at 1,878 k-points) on 16 vCPUs, summing to 45 min.", "BoltzTraP2, band interpolation and Boltzmann transport, 4 runs (12 atoms, 4 bands): from 3 s (68 irreducible k-points) to 9 s (1,241 irreducible k-points) on 4 vCPUs (AMD EPYC), summing to 19 s.", "BoltzTraP2, band interpolation and Boltzmann transport, 2 runs (12 atoms, 4 bands): 39 s (4,069 irreducible k-points) and 7.3 min (11,263 irreducible k-points) on 32 vCPUs.", "Together these used 16 vCPU-hours."]}}